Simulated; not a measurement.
{"formula": "LaTe2O5Br", "space_group": "I4/mmm", "property": "spin–orbit splittings at the band edges", "method": {"name": "r²SCAN with spin–orbit coupling", "program": "dft", "known_error": "In our tests on 11 semiconductors with no atom heavier than tellurium, r²SCAN's split-off energies were typically 5% under the measured ones (in Carrier and Wei, arXiv:cond-mat/0403409), while its gaps are usually too narrow, and its spin splittings have had only one test against measurement (Sakano et al., arXiv:1205.3005)."}, "notes": ["The bands, and so the gap, were made self-consistent with spin–orbit coupling, with no atom moved.", "The crystal has an inversion, which with time reversal keeps every level twofold, so no band's spins are split.", "Coordinates of k are in the reciprocal axes of the conventional cell.", "The remaining notes are on the crystal's structure and ground state.", "The gap in r²SCAN+rVV10 is typically 20 to 30% too narrow, by our tests.", "With spin–orbit coupling a gap in r²SCAN+rVV10 is usually too narrow, so it needn't be nearer the real one than the gap without."], "values": {"r²SCAN_gap_without_the_coupling_eV": 2.83, "r²SCAN_gap_with_the_coupling_eV": 2.68, "valence_top_at": "zone-boundary point k = (0.5, 0.5, 0)", "conduction_bottom_at": "near k = (0.43, 0, 0.01)", "valence_spin_splitting_meV": 0, "valence_spin_splitting_coefficient_α_eV_Å": 0, "conduction_spin_splitting_meV": 0, "conduction_spin_splitting_coefficient_α_eV_Å": 0}, "structure": {"cell": {"a": 5.41, "c": 18.798}, "sites": [["La", "4d", 0, 0.5, 0.25], ["Te", "4e", 0, 0, 0.1039], ["Te", "4e", 0, 0, 0.3738], ["Br", "4c", 0, 0.5, 0], ["O", "4e", 0, 0, 0.2711], ["O", "16m", 0.2328, 0.2328, 0.1549]], "relaxed_in": "r²SCAN+rVV10", "starting_structure": "a guess, made by putting other elements into another crystal's structure, and relaxing or resizing it with learned potentials"}, "ground_state": {"method": "r²SCAN+rVV10", "program": "dft", "energy_above_hull_meV_per_atom": 0, "magnetic_order": "none"}, "notes_on_the_results": {"notes": ["Without the coupling, neither edge is a threefold level that lies clear of the other bands, so no split-off energy is given."]}, "run_times": {"this_property": ["r²SCAN single point, 2 runs (18 atoms): 8 s (36 k-points) and 14 s (147 k-points) on 4 vCPUs (Intel Xeon).", "r²SCAN single point with band energies (18 atoms, 36 k-points, bands at 51 k-points): 8 s on 16 vCPUs (Intel Xeon).", "r²SCAN single point with band energies (18 atoms, 36 k-points, bands at 19 k-points): 16 s on 4 vCPUs (Intel Xeon).", "r²SCAN+SOC single point with band energies (18 atoms, 36 k-points, with a search for the band edges over many further k-points): 35 s on 16 vCPUs (AMD EPYC).", "Together these used 14 vCPU-minutes."]}}